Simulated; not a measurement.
{"subject": "A step of wet etching: the Si–Ge bond of Si(GeH₃)₃–GeH₃, attacked in water by OH⁻ with N(CH₃)₄⁺, with 3 further water molecules", "context": "The cluster is a free molecule that stands for one site of SiGe, with no lattice to hold it. The etchant is met in concentrated TMAH. Clusters and etchants are crossed systematically, so this needn't be a workable etch, and one step's rate isn't a film's etch rate.", "cluster_smiles": "[GeH3][Si:1]([GeH3])([GeH3])[GeH3:2]", "etchant_smiles": "[OH-:3].C[N+](C)(C)C", "numbered_atoms": "1 is the centre, 2 leaves it, and 3 or an atom like it attacks. Protons on N, O, S and halogens are free to move, so the names are of the starting forms.", "total_charge": 0, "method": {"search": "A learned potential (OrbMol-v2), with a correction for the solvent that we fitted to DFT, searched at random for the complexes, intermediates and saddles, with protons passing directly or by way of the other molecules. It kept only paths on which the named etchant breaks the named bond, though a water may bind the centre too, and which leave the cluster's other bonds whole. So an attack by another of the molecules, on another bond or on a capping group may be faster. Most of that search ran on a quicker network that we taught to copy the potential, which then refined the lowest. All structures are closed shells, so no path by way of radicals, or of the solid's own electrons and holes, was searched.", "structures_and_vibrations": "B3LYP-D4 in PySCF, in a C-PCM continuum of water with SMD's radii (but at least 2 Å for metals), then converged the lowest candidates, followed each saddle downhill to both its ends by relaxations in short steps, and gave the vibrations, by differences of its forces. Its basis is def2-SVP on H to F, and def2-TZVP on heavier atoms without the main groups' f functions, with diffuse functions on N, chalcogens and halogens. Every structure, vibration and energy here is from DFT or beyond. ", "energies": "Final energies are single points by PySCF, in the def2-TZVPD basis with density fitting, in SMD's continuum of water at 25 °C, with SMD18's radii for Br and I and at least 2 Å for each metal. Elements past Kr have def2's scalar-relativistic core potentials, and there is no other relativity, no spin–orbit coupling and no counterpoise correction. The second continuum is C-PCM, with 1.2 times the van der Waals radii (1.32 Å for H, and at least 2.4 Å for metals) and no surface tensions. The values in a vacuum are on the same structures. There most ions with two or more negative charges don't bind their last electrons, which only the basis holds in. CCSD(T) is a composite estimate of its basis limit in a vacuum, with ωB97M-V's solvation energy added: Hartree–Fock in quadruple zeta, MP2's correlation extrapolated from triple and quadruple zeta (both by PySCF), and Psi4's DLPNO-CCSD(T) less its local MP2 in triple zeta, with its normal cut-offs, but for a tight one on pairs and looser ones on triples. The bases are jun-cc-pV(n+d)Z for H, B to F and Al to Cl, cc-pwCVnZ for the d block, and aug-cc-pwCVnZ less its highest diffuse shell for the heavier p block, with core potentials from Cu on. The d block's outer cores and the heavier p block's d shells are correlated, and other cores are frozen. On 14 small reactions of ours, the local approximation was 0.014 eV (0.6% of their mean size) from canonical CCSD(T) on average, and at most 0.04 eV (3%), and bound every complex a little too weakly.", "charges_and_bond_orders": "Charges, Wiberg's bond orders (both in intrinsic atomic orbitals) and frontier levels are ωB97M-V's in SMD. Atoms are numbered by their lines in that point's own structure, and angles are in degrees.", "free_energies": "A free energy adds to each method's energy the zero-point and thermal terms of a rigid rotor and harmonic oscillator, with Grimme's free-rotor entropy for soft modes, at 1 mol/L. Each state is the lowest arrangement that was found for it, with no symmetry number or entropy of conformers, so values are for one bond. Changes of conformer and of hydrogen bonds, the moves of protons away from an intermediate's centre or within the reactants' and products' complexes, and a metal's uptake of water are all taken to be fast.", "barriers_and_rates": "The barrier is the largest rise in free energy along the path, from the separate reactants, their complex, or any intermediate that is reached before that rise's top. B3LYP-D4, with estimated thermal terms, judges which minima off the path are so reached. But where such a minimum seemed deep enough to raise the barrier, and its way in lay within about 30 kJ/mol of that top, ωB97M-V at 25 °C settles it for all methods. Every method's barrier is along the path that is lowest by ωB97M-V, which needn't be its own lowest. Rates are Eyring's, with no tunnelling or recrossing. The continuum is that of pure water at 25 °C at every temperature, which is a rough stand-in for a hot or concentrated bath, and its own entropy is counted in the energy. Bringing molecules together costs a gas's entropy here, so a barrier from the separate reactants probably grows too fast with temperature, by roughly 15 kJ/mol in 100 K, and these rates give no reliable activation energy."}, "known_errors": "These calculations missed their check against measurements, in every method. On 31 measured rates of molecules in water, ωB97M-V's barriers are 13 kJ/mol (17%) off on average, which is over a hundredfold in rate. It orders 49 of 53 clearly different pairs of molecules' rates rightly, but its differences are about as far off as the measured ones are large. Against 19 etch rates of Si, Ge and their compounds, each taken as one site's barrier, it's 27 kJ/mol (30%) off, and orders only 16 of 21 clear pairs rightly, so it doesn't predict selectivities. Its 22 activation energies are 30 kJ/mol (51%) too low on average. No molecule tested an oxidation, fluoride's attack on Si, or any bond of Si or Ge but Si–O, and nothing tested HfO₂, ZrO₂, a low-k film or any III–V compound but AlN. For bonds of Ge, ωB97M-V rightly makes SiGe slower than Si in TMAH, but with a barrier 40 kJ/mol (46%) too high. That of Ge in H₂O₂ is 57 (83%) too high, which wrongly makes it slower than Si there, though it really etches far faster. Water's own path also runs in such a bath, so a barrier above water's doesn't mean that this etchant slows the step. In our own tests, three new searches in place of the one, with an earlier and less thorough way of following them up, moved 102 barriers by 4 kJ/mol (6%) on average, 13 of them by over 10, and by at most 26. Converging and vibrating the structures again in a triple-zeta basis on every atom moved 21 smaller cases' barriers by 1.2 kJ/mol (1.4%) on average, and by at most 4. The forces leave out the grid's response. Adding it, on a finer grid, moved 34 structures' free energies by 0.3 kJ/mol on average (0.4% of a typical barrier), and by at most 3.", "separate_reactants": {"about": "The zero of every level is the cluster alone at 1 mol/L, and the etchant together with its waters at 1 mol/L, each in the continuum. That leaves out the coming together of C₄H₁₂N⁺ and OH⁻ from a dilute bath, whose free energy is +6 kJ/mol by ωB97M-V at 1 mol/L, from three waters round each.", "cluster": {"centre": "Si2", "centre's_charge": -0.01, "centre's_neighbours": [{"atoms": "Si2–Ge5", "group": "GeH₃, which leaves", "length_ang": 2.39, "bond_order": 0.99, "charge": 0.26}, {"atoms": "Si2–Ge1", "group": "GeH₃", "length_ang": 2.391, "bond_order": 0.99, "charge": 0.26, "angle_from_the_leaving_atom": 110}, {"atoms": "Si2–Ge3", "group": "GeH₃", "length_ang": 2.39, "bond_order": 0.99, "charge": 0.26, "angle_from_the_leaving_atom": 110}, {"atoms": "Si2–Ge4", "group": "GeH₃", "length_ang": 2.39, "bond_order": 0.99, "charge": 0.26, "angle_from_the_leaving_atom": 109}], "highest_filled_eV": -9.429, "lowest_empty_eV": 1.187}, "etchant_with_its_waters": {"molecules": "C₄H₁₂N⁺ + OH⁻ + 3 H₂O", "highest_filled_eV": -9.823}}, "mechanism": "associative: the centre takes a new group, and the bond breaks afterwards", "lowest_path_found": [{"point": "the reactants' complex", "molecules": "Ge₄SiH₁₂ + C₄H₁₂N⁺ + OH⁻ + 3 H₂O", "free_energy_at_25_C_kJ_per_mol": {"ωB97M-V": 26.5, "PBE0-D3(BJ)": 24.9, "r²SCAN-D4": 30.7, "LC-ωPBE-D3(BJ)": 24.2, "ωB97M-V in C-PCM": 45.1}, "energy_without_thermal_terms_by_ωB97M-V_kJ_per_mol": -32.0, "centre": "Si2", "centre's_charge": -0.02, "centre's_neighbours": [{"atoms": "Si2–Ge5", "group": "GeH₃, which leaves", "length_ang": 2.393, "bond_order": 0.99, "charge": 0.26}, {"atoms": "Si2–Ge1", "group": "GeH₃", "length_ang": 2.391, "bond_order": 0.99, "charge": 0.25, "angle_from_the_leaving_atom": 111}, {"atoms": "Si2–Ge3", "group": "GeH₃", "length_ang": 2.392, "bond_order": 0.99, "charge": 0.26, "angle_from_the_leaving_atom": 108}, {"atoms": "Si2–Ge4", "group": "GeH₃", "length_ang": 2.393, "bond_order": 0.99, "charge": 0.25, "angle_from_the_leaving_atom": 112}], "imaginary_modes_counted_as_real_per_cm": ["12i"]}, {"point": "saddle 1", "what": "Between the two ends of its descents, Si2–O12 forms.", "unstable_mode_per_cm": "124i", "that_mode_mostly_changes": ["Si2–O12"], "free_energy_at_25_C_kJ_per_mol": {"ωB97M-V": 44.1, "PBE0-D3(BJ)": 49.5, "r²SCAN-D4": 50.7, "LC-ωPBE-D3(BJ)": 50.7, "ωB97M-V in C-PCM": 38.4}, "energy_without_thermal_terms_by_ωB97M-V_kJ_per_mol": -23.0, "centre": "Si2", "centre's_charge": 0.18, "centre's_neighbours": [{"atoms": "Si2–Ge5", "group": "GeH₃, which leaves", "length_ang": 2.47, "bond_order": 0.85, "charge": 0.08}, {"atoms": "Si2–Ge1", "group": "GeH₃", "length_ang": 2.389, "bond_order": 0.97, "charge": 0.25, "angle_from_the_leaving_atom": 98}, {"atoms": "Si2–Ge3", "group": "GeH₃", "length_ang": 2.386, "bond_order": 0.97, "charge": 0.24, "angle_from_the_leaving_atom": 99}, {"atoms": "Si2–Ge4", "group": "GeH₃", "length_ang": 2.39, "bond_order": 0.97, "charge": 0.23, "angle_from_the_leaving_atom": 98}, {"atoms": "Si2–O12", "group": "OH", "length_ang": 2.311, "bond_order": 0.17, "charge": -0.9, "hydrogen_bonds_accepted": 2, "angle_from_the_leaving_atom": 179}], "other_imaginary_modes_counted_as_real_per_cm": ["9i"]}, {"point": "intermediate 1", "what": "an adduct", "molecules": "Ge₄SiH₁₃O⁻ + C₄H₁₂N⁺ + 3 H₂O", "free_energy_at_25_C_kJ_per_mol": {"ωB97M-V": 29.0, "PBE0-D3(BJ)": 37.7, "r²SCAN-D4": 39.8, "LC-ωPBE-D3(BJ)": 46.1, "ωB97M-V in C-PCM": 21.7}, "energy_without_thermal_terms_by_ωB97M-V_kJ_per_mol": -38.6, "centre": "Si2", "centre's_charge": 0.47, "centre's_neighbours": [{"atoms": "Si2–Ge5", "group": "GeH₃, which leaves", "length_ang": 2.389, "bond_order": 0.96, "charge": 0.2}, {"atoms": "Si2–Ge1", "group": "GeH₃", "length_ang": 2.387, "bond_order": 0.96, "charge": 0.2, "angle_from_the_leaving_atom": 123}, {"atoms": "Si2–Ge3", "group": "GeH₃", "length_ang": 2.39, "bond_order": 0.96, "charge": 0.2, "angle_from_the_leaving_atom": 114}, {"atoms": "Si2–Ge4", "group": "GeH₃", "length_ang": 2.934, "bond_order": 0.4, "charge": -0.22, "angle_from_the_leaving_atom": 81}, {"atoms": "Si2–O6", "group": "OH", "length_ang": 1.788, "bond_order": 0.51, "charge": -0.87, "hydrogen_bonds_accepted": 2, "angle_from_the_leaving_atom": 101}]}, {"point": "held point 1", "what": "No lower saddle was found for this part, in which Si2–Ge5 breaks. In its place this is the structure relaxed with Si2–Ge5 held apart, from which DFT falls to the bonded side when it's let go.", "force_left_on_that_bond_eV_per_ang": 0.13, "free_energy_at_25_C_kJ_per_mol": {"ωB97M-V": 40.5, "PBE0-D3(BJ)": 57.1, "r²SCAN-D4": 59.9, "LC-ωPBE-D3(BJ)": 63.4, "ωB97M-V in C-PCM": 42.1}, "energy_without_thermal_terms_by_ωB97M-V_kJ_per_mol": -21.5, "centre": "Si2", "centre's_charge": 0.56, "centre's_neighbours": [{"atoms": "Si2–Ge5", "group": "GeH₃, which leaves", "length_ang": 3.906, "bond_order": 0.06, "charge": -0.43}, {"atoms": "Si2–Ge1", "group": "GeH₃", "length_ang": 2.399, "bond_order": 0.96, "charge": 0.21, "angle_from_the_leaving_atom": 73}, {"atoms": "Si2–Ge3", "group": "GeH₃", "length_ang": 2.397, "bond_order": 0.96, "charge": 0.21, "angle_from_the_leaving_atom": 78}, {"atoms": "Si2–Ge4", "group": "GeH₃", "length_ang": 2.395, "bond_order": 0.97, "charge": 0.22, "angle_from_the_leaving_atom": 74}, {"atoms": "Si2–O12", "group": "OH", "length_ang": 1.716, "bond_order": 0.68, "charge": -0.84, "hydrogen_bonds_accepted": 2, "angle_from_the_leaving_atom": 175}]}, {"point": "intermediate 2", "what": "an intermediate with the bond broken and a new group on the centre", "molecules": "Ge₃SiH₁₀O + C₄H₁₂N⁺ + GeH₃⁻ + 3 H₂O", "free_energy_at_25_C_kJ_per_mol": {"ωB97M-V": 19.5, "PBE0-D3(BJ)": 29.7, "r²SCAN-D4": 27.6, "LC-ωPBE-D3(BJ)": 40.6, "ωB97M-V in C-PCM": 13.2}, "energy_without_thermal_terms_by_ωB97M-V_kJ_per_mol": -39.1, "centre": "Si2", "centre's_charge": 0.6, "centre's_neighbours": [{"atoms": "Si2–Ge5", "group": "GeH₃, which leaves", "length_ang": 4.274, "bond_order": 0, "charge": -0.37}, {"atoms": "Si2–Ge1", "group": "GeH₃", "length_ang": 2.398, "bond_order": 0.95, "charge": 0.2, "angle_from_the_leaving_atom": 125}, {"atoms": "Si2–Ge3", "group": "GeH₃", "length_ang": 2.4, "bond_order": 0.95, "charge": 0.2, "angle_from_the_leaving_atom": 126}, {"atoms": "Si2–Ge4", "group": "GeH₃", "length_ang": 2.397, "bond_order": 0.96, "charge": 0.2, "angle_from_the_leaving_atom": 69}, {"atoms": "Si2–O6", "group": "OH", "length_ang": 1.677, "bond_order": 0.74, "charge": -0.86, "hydrogen_bonds_accepted": 2, "angle_from_the_leaving_atom": 43}], "imaginary_modes_counted_as_real_per_cm": ["36i"]}, {"point": "saddle 2", "what": "Between the two ends of its descents, H27 moves from O6 to Ge5.", "unstable_mode_per_cm": "1375i", "that_mode_mostly_changes": ["O6–H27", "Ge5–H27"], "free_energy_at_25_C_kJ_per_mol": {"ωB97M-V": 28.1, "PBE0-D3(BJ)": 32.5, "r²SCAN-D4": 23.4, "LC-ωPBE-D3(BJ)": 42.7, "ωB97M-V in C-PCM": 20.4}, "energy_without_thermal_terms_by_ωB97M-V_kJ_per_mol": -20.5, "centre": "Si2", "centre's_charge": 0.63, "centre's_neighbours": [{"atoms": "Si2–Ge5", "group": "GeH₃, which leaves", "length_ang": 4.154, "bond_order": 0, "charge": -0.12}, {"atoms": "Si2–Ge1", "group": "GeH₃", "length_ang": 2.404, "bond_order": 0.94, "charge": 0.18, "angle_from_the_leaving_atom": 125}, {"atoms": "Si2–Ge3", "group": "GeH₃", "length_ang": 2.402, "bond_order": 0.94, "charge": 0.18, "angle_from_the_leaving_atom": 127}, {"atoms": "Si2–Ge4", "group": "GeH₃", "length_ang": 2.403, "bond_order": 0.94, "charge": 0.17, "angle_from_the_leaving_atom": 72}, {"atoms": "Si2–O6", "group": "OH", "length_ang": 1.647, "bond_order": 0.82, "charge": -0.93, "hydrogen_bonds_accepted": 2, "angle_from_the_leaving_atom": 41}], "other_changing_bonds": [{"atoms": "Ge5–H27", "length_ang": 1.839, "bond_order": 0.56}, {"atoms": "O6–H27", "length_ang": 1.258, "bond_order": 0.37}]}, {"point": "the products' complex", "molecules": "Ge₃SiH₉O⁻ + C₄H₁₂N⁺ + GeH₄ + 3 H₂O", "free_energy_at_25_C_kJ_per_mol": {"ωB97M-V": -45.0, "PBE0-D3(BJ)": -27.1, "r²SCAN-D4": -39.2, "LC-ωPBE-D3(BJ)": -34.1, "ωB97M-V in C-PCM": -51.9}, "energy_without_thermal_terms_by_ωB97M-V_kJ_per_mol": -100.4, "centre": "Si2", "centre's_charge": 0.7, "centre's_neighbours": [{"atoms": "Si2–Ge5", "group": "GeH₄, which leaves", "length_ang": 4.777, "bond_order": 0, "charge": 0.38}, {"atoms": "Si2–Ge1", "group": "GeH₃", "length_ang": 2.411, "bond_order": 0.91, "charge": 0.14}, {"atoms": "Si2–Ge3", "group": "GeH₃", "length_ang": 2.408, "bond_order": 0.91, "charge": 0.15}, {"atoms": "Si2–Ge4", "group": "GeH₃", "length_ang": 2.411, "bond_order": 0.9, "charge": 0.14}, {"atoms": "Si2–O6", "group": "O", "length_ang": 1.608, "bond_order": 0.93, "charge": -1.05, "hydrogen_bonds_accepted": 2}]}], "barrier": {"at_25_C_kJ_per_mol": {"ωB97M-V": 44.1, "PBE0-D3(BJ)": 57.1, "r²SCAN-D4": 59.9, "LC-ωPBE-D3(BJ)": 63.4, "ωB97M-V in C-PCM": 45.1}, "range_over_the_methods_kJ_per_mol": 19.3, "that_range_as_percent_of_ωB97M-V's_barrier": 44, "by_ωB97M-V_it_runs": "from the separate reactants to saddle 1", "its_parts_by_ωB97M-V_kJ_per_mol": {"energy_in_a_vacuum": -43.6, "the_continuum": 20.6, "zero_point_energy": 8.9, "thermal_enthalpy": -1.3, "minus_T_times_entropy": 59.6}, "the_same_rise_by_the_structures'_B3LYP-D4_kJ_per_mol": 61.7}, "rates": [{"celsius": 25, "barrier_by_ωB97M-V_kJ_per_mol": 44.1, "log10_of_the_rate_per_second_with_1_mol_per_L_of_etchant_with_its_parts_together": {"ωB97M-V": 5.1, "PBE0-D3(BJ)": 2.8, "r²SCAN-D4": 2.3, "LC-ωPBE-D3(BJ)": 1.7, "ωB97M-V in C-PCM": 4.9}}, {"celsius": 80, "barrier_by_ωB97M-V_kJ_per_mol": 54.7, "log10_of_the_rate_per_second_with_1_mol_per_L_of_etchant_with_its_parts_together": {"ωB97M-V": 4.8, "PBE0-D3(BJ)": 3.0, "r²SCAN-D4": 2.6, "LC-ωPBE-D3(BJ)": 2.0, "ωB97M-V in C-PCM": 4.8}}], "net_reaction": {"about": "That bond's reaction with the neutral reagent, between separate molecules in the continuum with no explicit water, each at 1 mol/L but for water, which is pure. Against eight measured equilibria, ωB97M-V's net reactions are 28 kJ/mol (109%) too favourable for the four in which HF replaces a borate's OH, and 6 (47%) off on average for the rest.", "smiles": "O + [GeH3][Si]([GeH3])([GeH3])[GeH3] >> O[Si]([GeH3])([GeH3])[GeH3] + [GeH4]", "free_energy_at_25_C_kJ_per_mol": {"ωB97M-V": -40.4, "PBE0-D3(BJ)": -23.0, "r²SCAN-D4": -36.6, "LC-ωPBE-D3(BJ)": -29.8, "CCSD(T)": -34.1, "ωB97M-V in C-PCM": -44.6}, "energy_without_thermal_terms_by_ωB97M-V_kJ_per_mol": -18.7}, "other_saddles_or_held_points": {"about": "These are the structures' own B3LYP-D4 energies, with no thermal terms, above the reactants' complex. None is on the paths above.", "list": [{"between": ["the reactants' complex", "intermediate 2"], "is_a_saddle": true, "energy_kJ_per_mol": 46.5, "changing_bonds_ang": ["Si–Ge 2.45", "Si–O 2.40", "O–H 1.48", "O–H 1.05"]}]}, "starts_in_the_search": 8669, "series": ["Si–GeH₃, with H or GeH₃ on the centre, in which what changes is the number of GeH₃ groups on the centre", "Si–GeH₃, with OH or GeH₃ on the centre, in which what changes is the number of GeH₃ groups on the centre", "Si–GeH₃, with F or GeH₃ on the centre, in which what changes is the number of GeH₃ groups on the centre", "Si–GeH₃, with GeH₃ or OSiH₃ on the centre, in which what changes is the number of OSiH₃ groups on the centre", "Si(GeH₃)₃–GeH₃ with each etchant"], "structures_ang": {"the separate cluster": ["Ge 1.841 -1.456 0.457", "Si -0.002 -0.003 0.002", "Ge -2.052 -1.191 0.312", "Ge 0.139 0.776 -2.253", "Ge 0.071 1.870 1.486", "H 1.792 -1.970 1.913", "H 1.818 -2.680 -0.484", "H 3.182 -0.719 0.255", "H -2.167 -1.719 1.758", "H -2.137 -2.396 -0.649", "H -3.263 -0.273 0.038", "H 0.094 -0.407 -3.244", "H -1.035 1.722 -2.582", "H 1.457 1.546 -2.484", "H 1.375 2.672 1.290", "H -1.120 2.818 1.228", "H 0.008 1.409 2.958"], "the reactants' complex": ["Ge -0.986 3.373 0.725", "Si -0.497 1.876 2.523", "Ge -0.236 3.143 4.535", "Ge -2.333 0.371 2.818", "Ge 1.553 0.712 2.114", "O 3.330 -1.430 -1.089", "C -2.287 -2.371 -0.860", "N -0.835 -2.003 -0.918", "C -0.168 -2.771 -2.019", "C -0.181 -2.339 0.389", "C -0.703 -0.533 -1.179", "O 0.676 -0.349 -4.732", "O 2.624 0.131 -3.060", "O 1.728 2.236 -1.789", "H -1.337 2.598 -0.561", "H -2.193 4.267 1.088", "H 0.216 4.292 0.426", "H 0.925 4.153 4.400", "H -1.524 3.931 4.858", "H 0.072 2.220 5.734", "H -3.471 1.072 3.593", "H -2.903 -0.102 1.467", "H -1.904 -0.875 3.622", "H 1.614 -0.609 2.909", "H 1.727 0.381 0.620", "H 2.749 1.589 2.544", "H 3.061 -0.821 -1.859", "H -2.757 -1.801 -0.050", "H -2.747 -2.119 -1.822", "H -2.367 -3.448 -0.668", "H 0.887 -2.481 -2.055", "H -0.266 -3.842 -1.803", "H -0.665 -2.525 -2.965", "H 0.880 -2.078 0.323", "H -0.303 -3.413 0.573", "H -0.665 -1.758 1.182", "H 0.361 -0.280 -1.229", "H -1.196 -0.303 -2.131", "H -1.185 0.011 -0.359", "H 1.435 -0.172 -4.077", "H -0.070 -0.620 -4.178", "H 3.416 0.384 -3.556", "H 2.914 -1.034 -0.310", "H 1.517 1.918 -0.899", "H 2.090 1.419 -2.275"], "saddle 1": ["Ge -0.107 -0.676 -4.461", "Si 0.014 -0.738 -2.076", "Ge -1.873 -1.600 -0.897", "Ge 1.440 0.874 -1.037", "Ge 1.509 -2.693 -1.868", "O -0.941 4.590 -0.967", "C 0.137 -1.189 4.526", "N 0.495 -0.648 3.175", "C -0.512 0.385 2.767", "C 1.856 -0.021 3.231", "C 0.501 -1.764 2.175", "O -1.377 1.095 -2.293", "O -2.333 2.289 -0.185", "O -0.270 3.224 -3.325", "H -1.571 -0.629 -4.958", "H 0.559 -1.904 -5.135", "H 0.603 0.579 -5.019", "H -3.114 -1.637 -1.821", "H -2.245 -0.739 0.327", "H -1.655 -3.046 -0.381", "H 2.551 0.191 -0.204", "H 2.158 1.722 -2.116", "H 0.706 1.855 -0.100", "H 0.935 -3.991 -2.517", "H 2.902 -2.521 -2.553", "H 1.860 -3.127 -0.412", "H -1.436 3.839 -0.568", "H 0.884 -1.941 4.808", "H 0.137 -0.361 5.244", "H -0.858 -1.644 4.466", "H -0.502 1.192 3.508", "H -1.500 -0.089 2.727", "H -0.234 0.769 1.779", "H 2.580 -0.787 3.532", "H 1.834 0.794 3.964", "H 2.101 0.365 2.235", "H -0.499 -2.209 2.142", "H 0.765 -1.353 1.196", "H 1.244 -2.507 2.486", "H -2.135 0.849 -2.845", "H -1.968 1.777 -0.987", "H -0.632 4.213 -1.822", "H -2.001 1.813 0.589", "H -0.688 2.370 -2.961", "H 0.678 3.030 -3.370"], "intermediate 1": ["Ge 0.237 -2.056 -0.350", "Si 1.790 -0.757 0.915", "Ge 3.579 -1.974 1.929", "Ge 3.425 -1.187 -1.483", "Ge 2.308 1.520 0.407", "O 0.717 -0.552 2.330", "C -0.777 1.461 -2.686", "N -1.900 1.882 -1.787", "C -2.671 2.991 -2.437", "C -2.811 0.716 -1.543", "C -1.341 2.358 -0.481", "O -2.675 -2.356 3.368", "O 0.067 -3.040 3.369", "O -1.944 0.114 2.230", "H -1.182 -2.125 0.272", "H 0.070 -1.553 -1.798", "H 0.755 -3.511 -0.438", "H 4.953 -1.308 1.678", "H 3.669 -3.416 1.374", "H 3.429 -2.107 3.472", "H 3.725 -2.661 -1.997", "H 2.884 -0.581 -2.848", "H 4.908 -0.622 -1.557", "H 1.591 2.528 1.347", "H 3.828 1.761 0.575", "H 1.945 1.925 -1.037", "H 1.097 -0.040 3.063", "H -0.127 2.327 -2.857", "H -0.219 0.657 -2.195", "H -1.204 1.109 -3.633", "H -1.992 3.836 -2.602", "H -3.490 3.283 -1.770", "H -3.067 2.626 -3.392", "H -2.231 -0.084 -1.070", "H -3.213 0.379 -2.506", "H -3.622 1.042 -0.881", "H -2.172 2.679 0.158", "H -0.658 3.192 -0.676", "H -0.804 1.526 -0.013", "H -2.532 -1.471 2.964", "H -1.764 -2.722 3.406", "H 0.285 -3.656 2.654", "H 0.322 -2.153 3.018", "H -0.976 -0.091 2.211", "H -2.212 0.111 1.299"], "held point 1": ["Ge -0.230 -0.755 -4.450", "Si -0.614 -0.059 -2.187", "Ge -1.744 -1.753 -0.921", "Ge 1.310 0.925 -1.155", "Ge 2.077 -2.886 -2.041", "O -1.085 5.011 -0.960", "C 0.048 -1.187 4.505", "N 0.471 -0.709 3.149", "C -0.534 0.273 2.630", "C 1.812 -0.047 3.248", "C 0.557 -1.877 2.212", "O -1.686 1.277 -2.267", "O -2.245 2.657 0.107", "O -0.469 3.585 -3.333", "H -1.248 -0.019 -5.363", "H -0.444 -2.268 -4.653", "H 1.183 -0.387 -4.948", "H -2.930 -2.287 -1.760", "H -2.328 -1.155 0.376", "H -0.853 -2.949 -0.547", "H 1.924 0.054 -0.049", "H 2.397 1.210 -2.213", "H 0.907 2.279 -0.520", "H 1.302 -4.255 -2.372", "H 3.521 -3.480 -2.439", "H 2.244 -3.234 -0.481", "H -1.500 4.252 -0.495", "H 0.794 -1.904 4.869", "H -0.010 -0.322 5.176", "H -0.932 -1.668 4.414", "H -0.580 1.123 3.321", "H -1.509 -0.224 2.568", "H -0.217 0.605 1.635", "H 2.534 -0.779 3.628", "H 1.730 0.803 3.935", "H 2.105 0.294 2.248", "H -0.429 -2.352 2.159", "H 0.855 -1.512 1.224", "H 1.302 -2.581 2.600", "H -2.531 1.137 -2.726", "H -2.064 2.135 -0.706", "H -0.808 4.617 -1.816", "H -1.648 2.283 0.772", "H -0.905 2.770 -3.002", "H 0.473 3.358 -3.370"], "intermediate 2": ["Ge -1.932 3.636 1.705", "Si -0.812 2.049 0.299", "Ge 1.540 2.509 0.435", "Ge -1.585 2.346 -1.950", "Ge -2.570 -1.557 -1.175", "O -1.139 0.510 0.876", "C 1.187 -0.737 -2.384", "N 1.832 -1.835 -1.592", "C 3.309 -1.832 -1.845", "C 1.571 -1.611 -0.133", "C 1.254 -3.155 -2.006", "O -3.055 0.320 2.995", "O 0.542 -0.423 2.872", "O -1.024 0.412 4.966", "H -1.507 3.479 3.181", "H -1.578 5.073 1.262", "H -3.466 3.481 1.632", "H 2.363 1.838 -0.683", "H 2.118 2.039 1.789", "H 1.767 4.034 0.335", "H -1.327 3.817 -2.349", "H -0.856 1.449 -2.968", "H -3.101 2.085 -2.070", "H -2.318 -3.133 -1.104", "H -2.392 -1.448 -2.756", "H -4.164 -1.662 -1.207", "H -1.548 -0.164 0.220", "H 1.619 0.219 -2.069", "H 0.111 -0.749 -2.180", "H 1.379 -0.916 -3.448", "H 3.711 -0.859 -1.541", "H 3.764 -2.636 -1.254", "H 3.479 -2.000 -2.915", "H 0.487 -1.608 0.027", "H 1.997 -0.643 0.152", "H 2.042 -2.421 0.436", "H 1.448 -3.299 -3.076", "H 0.176 -3.139 -1.812", "H 1.738 -3.945 -1.420", "H -2.443 0.356 3.762", "H -2.453 0.373 2.226", "H 1.340 0.114 2.751", "H -0.045 -0.157 2.125", "H -1.071 -0.305 5.615", "H -0.386 0.095 4.279"], "saddle 2": ["Ge -1.872 3.671 1.711", "Si -0.722 2.005 0.414", "Ge 1.621 2.464 0.673", "Ge -1.344 2.387 -1.876", "Ge -2.422 -1.481 -1.075", "O -1.139 0.498 0.930", "C 1.385 -0.699 -2.270", "N 1.980 -1.835 -1.493", "C 3.473 -1.791 -1.608", "C 1.586 -1.711 -0.052", "C 1.472 -3.134 -2.040", "O -3.289 0.386 2.626", "O 0.383 -0.605 2.883", "O -1.478 0.301 4.789", "H -3.407 3.480 1.647", "H -1.471 3.615 3.204", "H -1.563 5.099 1.205", "H 2.533 1.637 -0.258", "H 2.087 2.200 2.124", "H 1.894 3.957 0.372", "H -1.052 3.864 -2.236", "H -0.581 1.512 -2.893", "H -2.855 2.154 -2.107", "H -2.091 -3.015 -0.919", "H -2.152 -1.299 -2.616", "H -3.998 -1.537 -1.074", "H -1.626 -0.307 0.096", "H 1.764 0.241 -1.855", "H 0.296 -0.743 -2.170", "H 1.678 -0.804 -3.321", "H 3.825 -0.835 -1.202", "H 3.892 -2.627 -1.034", "H 3.745 -1.880 -2.667", "H 0.493 -1.743 0.011", "H 1.957 -0.754 0.329", "H 2.029 -2.545 0.505", "H 1.770 -3.209 -3.093", "H 0.380 -3.145 -1.950", "H 1.912 -3.953 -1.459", "H -3.785 1.208 2.490", "H -2.537 0.438 1.983", "H 0.348 -1.567 2.779", "H -0.157 -0.248 2.129", "H -0.749 -0.041 4.225", "H -2.214 0.394 4.145"], "the products' complex": ["Ge 3.410 -1.627 -1.392", "Si 2.012 -0.967 0.458", "Ge 3.489 -0.708 2.343", "Ge 0.665 -2.913 0.922", "Ge -1.323 0.418 3.585", "O 1.187 0.370 0.117", "C -1.298 -0.735 -2.145", "N -2.327 -0.017 -1.324", "C -1.953 1.430 -1.202", "C -3.666 -0.135 -1.985", "C -2.388 -0.629 0.043", "O 1.526 1.517 -2.217", "O 1.231 2.570 1.510", "O 1.013 3.957 -0.923", "H 4.281 -2.869 -1.078", "H 4.385 -0.500 -1.820", "H 2.580 -1.981 -2.652", "H 4.492 0.454 2.134", "H 2.743 -0.408 3.666", "H 4.335 -1.982 2.592", "H -0.176 -3.365 -0.297", "H 1.568 -4.115 1.299", "H -0.328 -2.724 2.093", "H -1.591 1.591 2.625", "H -1.413 0.922 5.038", "H -2.380 -0.676 3.359", "H 0.077 -0.152 3.324", "H -1.590 -1.788 -2.224", "H -0.331 -0.641 -1.641", "H -1.261 -0.270 -3.138", "H -2.718 1.936 -0.603", "H -0.977 1.494 -0.711", "H -1.904 1.863 -2.208", "H -3.925 -1.198 -2.062", "H -3.603 0.316 -2.983", "H -4.405 0.395 -1.373", "H -3.149 -0.101 0.627", "H -1.405 -0.520 0.512", "H -2.647 -1.689 -0.059", "H 2.463 1.409 -2.435", "H 1.409 1.040 -1.334", "H 1.206 1.685 1.020", "H 0.418 2.587 2.037", "H 1.059 3.583 -0.013", "H 1.206 3.174 -1.486"]}, "run_times": ["search by a learned potential (OrbMol-v2) plus a model of solvation (45 atoms): 1,707 s on 32 vCPUs (AMD EPYC).", "convergence of saddles, with the descents to their ends, by B3LYP-D4 in C-PCM water, in PySCF, 5 runs (45 atoms): 1,221 to 12,068 s each on 16 vCPUs (AMD EPYC, Intel Xeon).", "relaxation of the lowest candidates by B3LYP-D4 in C-PCM water, in PySCF, 5 runs (45 atoms): 1,761 to 2,868 s each on 16 vCPUs (AMD EPYC).", "vibrations by B3LYP-D4 in C-PCM water, in PySCF, 16 runs (45 atoms): 1,742 to 4,112 s each on 32 vCPUs (AMD EPYC, Intel Xeon).", "def2-TZVPD single points in PySCF, in four functionals in SMD water, and in ωB97M-V also in C-PCM and a vacuum, 8 runs (45 atoms): 1,203 to 1,822 s each on 16 vCPUs (AMD EPYC, Intel Xeon).", "search by a learned potential (OrbMol-v2) plus a model of solvation, 3 runs (15 to 28 atoms): 23 to 2,044 s each on 16 vCPUs (AMD EPYC).", "relaxation of the lowest candidates by B3LYP-D4 in C-PCM water, in PySCF, 3 runs (15 to 28 atoms): 36 to 419 s each on 8 vCPUs (AMD EPYC, Intel Xeon).", "vibrations by B3LYP-D4 in C-PCM water, in PySCF, 3 runs (15 to 28 atoms): 199 to 659 s each on 16 vCPUs (AMD EPYC, Intel Xeon).", "search by a learned potential (OrbMol-v2) plus a model of solvation, 2 runs (3 to 5 atoms): 10 to 15 s each on 4 vCPUs (AMD EPYC).", "relaxation of the lowest candidates by B3LYP-D4 in C-PCM water, in PySCF, 2 runs (3 to 5 atoms): 17 to 34 s each on 4 vCPUs (AMD EPYC).", "vibrations by B3LYP-D4 in C-PCM water, in PySCF, 2 runs (3 to 5 atoms): 7 to 17 s each on 4 vCPUs (AMD EPYC).", "def2-TZVPD single points in PySCF, in four functionals in SMD water, and in ωB97M-V also in C-PCM and a vacuum, 5 runs (3 to 28 atoms): 18 to 758 s each on 4 vCPUs (AMD EPYC)."]}